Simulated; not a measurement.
{"step": "AlH3(N(CH3)3)* → AlH2(N(CH3)3)* + H*", "face": "IrAl(110)", "about": "Part of a network of reactions for the thermal atomic layer deposition of IrAl on itself. The slab was cut from the crystal at rev-vdW-DF2's lattice (a = 3.006 Å), and is 6.5 Å thick, with its lowest 50% of atoms held and Al and Ir outermost. In rev-vdW-DF2 it had the lowest surface energy, by only 1 to 3%, of 8 endings of 5 low-index faces that aren't polar, each in its smallest cell, at chemical potentials midway between those of the film's equilibria with its two neighbouring solids. In rev-vdW-DF2's tests of this slab with Cl, CO and an adatom, a finer k-mesh than the energies' moved an energy of adsorption by up to 0.04 eV (2.2%), a wider cell (where the site was the same) by 0.02 eV (1.0%), and more held layers by 0.08 eV (4.1%), where the percentages are of those energies' mean size.", "method": "Plane-wave PAW DFT in our DFT code. rev-vdW-DF2 made the structures and vibrations, from starts that learned potentials proposed, and r²SCAN+rVV10, optB88-vdW and RPBE are single points on those structures. optB88-vdW is close kin to rev-vdW-DF2, so their agreement shows little, and RPBE has no dispersion, so it binds large fragments too weakly. A star marks what is adsorbed. Each fragment is alone in its cell on a clean face, where a film that grows is crowded and rough. Energies are electronic, with no zero-point energy unless they say so. The slab is Al32Ir32, with its lowest 32 atoms held, in a cell of 1.02 nm² by 25 Å, with a dipole correction. Its k-mesh is 2×2 shifted for structures and 3×3 for energies, which are extrapolated from a Gaussian smearing of 0.2 eV. Each energy had a search for lower electronic states. rev-vdW-DF2's also tested for a magnet, and the other methods have spin only where it found one. Wavenumbers are with the slab held still, so by the reduced mass the stretch of a bond to one of its atoms is too low, by up to about half where that atom is much the lighter. Reactants and products are each at their lowest found, and apart, from runs that aren't among those timed here. For a metal complex that any cycle doses, a whole silane, H2, O2, O3 and N2O, that is only among the forms in which it lands from the gas. Free molecules and solids were relaxed in rev-vdW-DF2 too, in cells and meshes of their own, and each method has one cutoff for them and the slab. Atoms count as bonded within 1.22 times the sum of their covalent radii plus 0.1 Å, and hollows of different stacking aren't told apart.", "search": "The learned potential PET-MAD began 18 scans and 40 guesses with the bonds half made, and refined the lowest, which it also tried at 24 other places. Another learned potential climbed from 32 copies of the lowest tops. DFT tried 1 of the lowest paths, and a lower one may exist. Moves between sites and conformers are taken to be faster than the step. One calculator jumped between all these structures, which is the likely cause of any warning on its trajectory's energy.", "known_errors": ["Against 15 barriers of small molecules on Ru, Rh, Ir and NiAl, derived from measurements (three are those of functionals that match molecular beams, one of them RPBE), the mean absolute error was 0.41 eV (46% of the mean size) in rev-vdW-DF2, 0.50 (55%) in r²SCAN+rVV10, 0.35 (39%) in optB88-vdW and 0.16 (18%) in RPBE. On average rev-vdW-DF2 put the 7 from the gas 0.56 eV (77%) too low, the 5 splittings on the surface 0.29 eV (31%) too low and the 3 recombinations 0.28 eV (22%) too high. In rev-vdW-DF2, 29 differences between them of over 0.2 eV (0.87 on average) were 58% off, and 86% had the right sign. So rev-vdW-DF2 missed our pass mark (0.2 eV and 25%, with differences under 50% off and 85% right in sign). RPBE met it. Trends between faces are barely tested. No measured case had a halogen, a precursor or a large ligand, or was on Mo or a silicide.", "In all 26 whole reactions that were checked against tabulated enthalpies (of metal halides, carbonyls and RuO₄), all four methods put the way from the gaseous precursor to the film too far uphill, by a mean 1.6 to 1.9 eV a molecule (47% to 57% of the mean size). Their spread doesn't show this error, and how it's shared among the steps is unknown.", "A random 162 steps were searched again on PET-MAD alone, about three times as hard and from another seed. In rev-vdW-DF2 its top was over 0.1 eV lower (about 14% of a typical barrier) in 24, and that much higher in 11. Only 10 of the lower ones were converged saddles that lead to the products, and those were at most 0.5 eV lower.", "As a test of the program alone, VASP made r²SCAN+rVV10 single points on the same structures for 1099 steps of smaller fragments without spin. Its barriers differed from our DFT code's by a mean 0.004 eV (0.6% of their mean size), and by at most 0.03."], "outcome": "The top is a saddle that was converged on DFT's forces, with a negative curvature along its mode. DFT relaxations from its two sides gave the structures before and after it. Those could stop at 0.05 eV/Å, so either may be a shelf and no true minimum.", "top_above_the_reactants_eV": {"rev-vdW-DF2": 0.16, "r²SCAN+rVV10": 0.18, "optB88-vdW": 0.18, "RPBE": 0.15, "range": "0.03 eV, 18% of their mean size (0.02 eV without RPBE)"}, "top_above_the_free_molecule_eV": {"rev-vdW-DF2": -3.5, "r²SCAN+rVV10": -4.06, "optB88-vdW": -3.31, "RPBE": -2.6, "range": "1.46 eV, 43% of their mean size (0.75 eV without RPBE)", "signs": "agree"}, "reaction_energy_eV": {"rev-vdW-DF2": -0.14, "r²SCAN+rVV10": -0.12, "optB88-vdW": -0.15, "RPBE": -0.15, "range": "0.03 eV, 21% of their mean size (0.03 eV without RPBE)", "signs": "agree"}, "rates": {"about": "By transition-state theory, at kT/h over the highest in free energy of the top and the two sides, with no tunnelling, diffusion or count of equivalent paths. Where two fragments meet, a constant is per site, and is to be multiplied by both coverages. The adsorbate's atoms vibrate harmonically on a rigid slab, with imaginary modes and those under 50 cm⁻¹ raised to that, which understates the entropy of what is loosely bound.", "°C": [200, 300, 400], "forward": {"rev-vdW-DF2_zero_point_change_to_the_top_eV": -0.06, "rev-vdW-DF2_prefactor_over_the_top_at_300_°C_per_s": "8.9e+12", "log10_rate_constant_per_s": {"rev-vdW-DF2": [11.9, 12.1, 12.3], "r²SCAN+rVV10": [11.7, 12.0, 12.2], "optB88-vdW": [11.7, 11.9, 12.1], "RPBE": [12.0, 12.2, 12.3], "range": [0.3, 0.3, 0.2], "range_without_RPBE": [0.2, 0.2, 0.2]}}, "backward": {"rev-vdW-DF2_zero_point_change_to_the_top_eV": -0.04, "rev-vdW-DF2_prefactor_over_the_top_at_300_°C_per_s": "3.4e+12", "log10_rate_constant_per_s": {"rev-vdW-DF2": [9.7, 10.3, 10.6], "r²SCAN+rVV10": [9.8, 10.3, 10.7], "optB88-vdW": [9.5, 10.0, 10.4], "RPBE": [9.7, 10.2, 10.6], "range": [0.3, 0.3, 0.3], "range_without_RPBE": [0.3, 0.3, 0.3]}}, "from_the_gas": {"about": "Of an ideal gas that is trapped at every collision, and then either leaves or takes this step, on 15 sites a nm².", "collisions_per_site_and_s_at_10_Pa": [8600.0, 7800.0, 7200.0], "log10_chance_per_collision": {"rev-vdW-DF2": [0.0, 0.0, 0.0], "r²SCAN+rVV10": [0.0, 0.0, 0.0], "optB88-vdW": [0.0, 0.0, 0.0], "RPBE": [0.0, 0.0, 0.0], "range": [0.0, 0.0, 0.0], "range_without_RPBE": [0.0, 0.0, 0.0]}}}, "in_rev-vdW-DF2": {"apart": {"AlH3(N(CH3)3)*": "Al to 2 Al and 2 Ir; H to 1 Ir (×2)", "AlH2(N(CH3)3)*": "Al to 2 Al and 2 Ir; H to 1 Ir", "H*": "H to 1 Ir"}, "along_the_path": {"before": {"eV_against_the_top_on_the_structures_mesh": -0.17, "parting_Al1–H16_Å": 2.03, "bonded": "Al to 2 Al and 2 Ir; H to 1 Ir (×2)"}, "top": {"eV_against_the_top_on_the_structures_mesh": 0.0, "parting_Al1–H16_Å": 2.82, "bonded": "Al to 2 Al and 2 Ir; H to 1 Ir (×2)"}, "after": {"eV_against_the_top_on_the_structures_mesh": -0.02, "parting_Al1–H16_Å": 3.07, "bonded": "Al to 2 Al and 2 Ir; H to 1 Ir; H to 2 Ir"}}, "at_the_top": {"bonds_to_the_slab_Å": {"Al1–Ir(s)": [2.47, 2.56], "Al1–Al(s)": [2.91, 3.12], "H15–Ir(s)": [1.65], "H16–Ir(s)": [1.7]}, "own_bonds_Å": {"Al1–N6": 2.08, "C2–N6": 1.48, "N6–C7": 1.49, "N6–C11": 1.49, "Al1–H15": 2.01, "Al1–H17": 1.61}, "bader_charge_e": 0.9, "bader_charges_e": {"Al1": 2.13, "C2": 0.26, "N6": -1.13, "C7": 0.27, "C11": 0.28}, "work_function_eV": {"clean": 5.22, "with_it": 3.49}, "d_band_centre_of_the_bonded_atoms_when_clean_eV": -1.69, "largest_move_of_a_slab_atom_Å": 0.21, "wavenumbers_cm-1": "402i 45 51 55 121 153 174 226 239 267 278 289 323 336 368 415 417 500 547 697 721 803 974 979 1029 1081 1084 1214 1215 1228 1386 1387 1423 1424 1431 1439 1451 1453 1464 1598 1783 1897 2908 2928 2932 2989 3010 3011 3016 3041 3047", "structure_Å": "Al1 0.00 0.00 1.94; C2 -2.35 1.55 3.19; H3 -3.06 0.91 2.63; H4 -2.83 1.90 4.12; H5 -2.10 2.41 2.56; N6 -1.12 0.78 3.51; C7 -0.18 1.67 4.24; H8 0.08 2.52 3.59; H9 -0.65 2.05 5.16; H10 0.73 1.11 4.49; C11 -1.49 -0.37 4.38; H12 -1.96 0.00 5.31; H13 -2.21 -1.01 3.85; H14 -0.59 -0.95 4.62; H15 -1.16 -1.59 1.57; H16 1.67 2.09 1.05; H17 1.03 -0.72 2.94; Al(s) 1.63 -1.26 -0.10; Al(s) -1.95 1.27 -0.12; Ir(s) 0.68 1.26 -0.06; Ir(s) -1.07 -1.23 -0.04"}}, "doubts": ["Some of these results are doubtful; see the notes after them."], "notes_on_the_results": {"doubts": ["AlH2(N(CH3)3)* is 0.96 eV higher in rev-vdW-DF2 in the lowest pose found with no bond past the usual limit.", "On PET-MAD the molecule broke as it landed in 23 of 112 tries, so it probably also has a faster way to split than this one."]}, "run_times": ["a search for a fragment's poses with the learned potential PET-MAD (81 atoms): 1,036 s on 16 vCPUs (Intel Xeon).", "a search for a step's saddles with the learned potential PET-MAD (81 atoms): 517 s on 16 vCPUs (Intel Xeon).", "rev-vdW-DF2 search for a saddle and its ends in our DFT code, with the learned potential PET-MAD choosing the steps (81 atoms): 264 s on 16 vCPUs (Intel Xeon).", "rev-vdW-DF2 relaxation of a slab in our DFT code (64 atoms): 18 s on 16 vCPUs (AMD EPYC).", "rev-vdW-DF2 single point on a slab in our DFT code, with a search for lower electronic states, 3 runs (64 to 81 atoms): 13 to 215 s each on 16 vCPUs (AMD EPYC).", "r²SCAN+rVV10 single point on a slab in our DFT code, with a search for lower electronic states, 2 runs (64 to 81 atoms): 79 to 105 s each on 16 vCPUs (AMD EPYC).", "optB88-vdW single point on a slab in our DFT code, with a search for lower electronic states, 2 runs (64 to 81 atoms): 30 to 114 s each on 16 vCPUs (AMD EPYC, Intel Xeon).", "RPBE single point on a slab in our DFT code, with a search for lower electronic states, 2 runs (64 to 81 atoms): 19 to 27 s each on 16 vCPUs (AMD EPYC).", "searches for saddles and their ends with a learned potential, and not DFT (81 atoms): 7 s on one shared H100.", "rev-vdW-DF2 force constants of an adsorbate by finite differences in our DFT code, 3 runs (81 atoms): 353 to 507 s each on 16 vCPUs (AMD EPYC)."]}